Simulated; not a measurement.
{"reaction": "Al(CH2SiMe3)Cl2 → AlCl2 + CH2SiMe3", "what": "Loss of CH2SiMe3 from dichloro(trimethylsilylmethyl)aluminium as a radical, in the gas", "ligands": {"CH2SiMe3": "trimethylsilylmethyl"}, "about": "Each species is calculated as one uncharged molecule in vacuum, in its lowest form found, whatever its form in a real solid, liquid or vapour. Molecules are chosen to fill series, and some have never been made.", "series": ["Loss of CH2SiMe3 from M(CH2SiMe3)Cl2 as a radical, in the gas", "Loss of X from AlCl2X as a radical, in the gas"], "method": {"program": "The DFT code, in Gaussian basis sets, with all electrons and scalar relativity (X2C).", "structures": "Shapes, conformers and spins were searched with the learned potential OrbMol-v2. The lowest few of each spin were then relaxed in PBE0-D3(BJ), which also gave the harmonic vibrations. That used x2c-TZVPPall on C and H, and the energies' basis on other atoms.", "energies": "Single points on those structures, each with a search for lower electronic states, in x2c-TZVPPall (quadruple zeta from K on) with added diffuse functions, and with no counterpoise correction. Open shells are unrestricted, and so is a singlet where that lowers it. Each species has the spin that is lowest in ωB97M-V, which is the main method. ωB97M(2) is a double hybrid.", "CCSD(T)": "On restricted Hartree–Fock orbitals, in x2c-TZVPPall, plus MP2's change on going to x2c-QZVPPall with added diffuse functions. Hf to Hg instead have cc-pwCVTZ-PP and cc-pwCVQZ-PP, with core potentials. The valence is correlated, with any shells just under it, and the rest is frozen. It isn't extrapolated to a complete basis.", "thermal_terms": "An ideal gas at 1 bar, of rigid rotors with PBE0-D3(BJ)'s unscaled harmonic vibrations. The entropy of modes under about 100 cm⁻¹ is damped by Grimme's formula. Only one conformer counts, so entropies and free energies of floppy molecules are rough. All the methods share these terms, and the spin–orbit shift.", "charges_and_bond_orders": "Intrinsic charges and spin populations come from the DFT code's own form of intrinsic atomic orbitals, and bond orders are Wiberg–Mayer indices in similar orbitals.", "spin_orbit_coupling": "Only degenerate radicals' first-order lowering is counted, from their PBE0 orbitals, or for a free atom from the DFT code's built-in PBE atom."}, "check_against_measurements": "This reaction counts as unchecked, as the check had too few cases like it. On 36 measured main-group bond enthalpies (nearly all to H, halogens or alkyls, and none of them to Ga or In), ωB97M-V is off by a mean of 10 kJ/mol (3.1%), and passes the marks that were set beforehand.", "check_of_the_search": "Of 139 random reactions that were searched again, with 2.5 times the effort and other random starts, 0 of 263 species and 2 of 32 saddles came out over 4 kJ/mol lower. The largest fall in a barrier was 41 kJ/mol (13%). The reaction enthalpies moved by a mean of 0.1 kJ/mol (0.04%). That leaves out 1 whose repeat hadn't ended.", "products_less_reactants": {"enthalpy_at_298_K_kJ_per_mol": {"ωB97M-V": 367.7, "PBE0-D3(BJ)": 346.5, "r²SCAN-D4": 332.0, "ωB97M(2)": 362.1, "CCSD(T)": 357.1}, "agreement": "The 5 values agree on its sign. They span 36 kJ/mol, or 10% of ωB97M-V's.", "its_parts_kJ_per_mol": {"ωB97M-V electronic energy": 378.0, "spin–orbit shift": 0.0, "PBE0-D3(BJ) zero-point energy": -12.4, "heating to 298 K": 2.1}, "PBE0-D3(BJ)_entropy_at_298_K_J_per_mol_K": 193, "ωB97M-V_Gibbs_energy_at_1_bar_kJ_per_mol": {"298 K": 310, "500 K": 269, "700 K": 229}, "D3(BJ)_dispersion's_part_of_PBE0's_value_kJ_per_mol": 15.7}, "the_broken_bond_in_PBE0-D3(BJ)": {"ligand": "CH2SiMe3", "distances_Å": {"Al–C": 1.915}, "bond_order": 0.84, "relaxed_force_constant_N_per_m": 250, "ligand's_intrinsic_charge_e": -0.31, "ligand's_Bader_charge_e": -0.7, "electronic_energy_to_part_the_unrelaxed_fragments_kJ_per_mol": 393, "their_relaxation_afterwards_kJ_per_mol": {"the rest": 0, "the ligand": -37}}, "ceilings_on_the_rate": {"method": "A rough ceiling, as no path was searched: the equilibrium constant, times the rate at which the two products would rejoin if every collision of hard spheres 5 Å across did so, and at most kT/h. A barrier to rejoining, a change of spin or the need to line up makes the real rate lower, perhaps by powers of ten. It's the forward rate alone, in the high-pressure limit, so a small molecule at a reactor's pressure can be far slower, and a surface far faster. The rates aren't checked against measurements, and an error of 10 kJ/mol changes one 8-fold at 300 °C. The methods share their entropies, whose error can be tenfold too, and isn't in the spread.", "200 °C": {"log10_of_the_rate_per_s": {"ωB97M-V": -20.6, "PBE0-D3(BJ)": -18.2, "r²SCAN-D4": -16.6, "ωB97M(2)": -20.0, "CCSD(T)": -19.4}, "spread_across_methods_in_powers_of_ten": 3.9, "in_ωB97M-V": {"set_by": "the products' parting", "ΔH_kJ_per_mol": 367, "log10_of_the_prefactor_of_exp(−ΔH/RT)_per_s": 19.9}}, "300 °C": {"log10_of_the_rate_per_s": {"ωB97M-V": -13.5, "PBE0-D3(BJ)": -11.5, "r²SCAN-D4": -10.2, "ωB97M(2)": -13.0, "CCSD(T)": -12.5}, "spread_across_methods_in_powers_of_ten": 3.2, "in_ωB97M-V": {"set_by": "the products' parting", "ΔH_kJ_per_mol": 366, "log10_of_the_prefactor_of_exp(−ΔH/RT)_per_s": 19.8}}, "400 °C": {"log10_of_the_rate_per_s": {"ωB97M-V": -8.5, "PBE0-D3(BJ)": -6.8, "r²SCAN-D4": -5.7, "ωB97M(2)": -8.1, "CCSD(T)": -7.7}, "spread_across_methods_in_powers_of_ten": 2.8, "in_ωB97M-V": {"set_by": "the products' parting", "ΔH_kJ_per_mol": 365, "log10_of_the_prefactor_of_exp(−ΔH/RT)_per_s": 19.8}}}, "species": [{"species": "Al(CH2SiMe3)Cl2", "name": "dichloro(trimethylsilylmethyl)aluminium", "formula": "C4H11AlCl2Si", "spin": "singlet", "starts_relaxed": {"by the learned potential": 32, "by DFT, until clearly higher": 2}, "in_PBE0-D3(BJ)": {"bonds_to_the_centre": [{"ligand": "CH2SiMe3", "count": 1, "distances_Å": {"Al–C": 1.915}, "bond_order": 0.84, "relaxed_force_constant_N_per_m": 250, "ligand's_intrinsic_charge_e": -0.31}, {"ligand": "Cl", "count": 2, "distances_Å": {"Al–Cl": 2.095}, "bond_order": 0.94, "relaxed_force_constant_N_per_m": 251, "ligand's_intrinsic_charge_e": -0.37}], "angles_degrees": {"C–Al–Cl": [122], "Cl–Al–Cl": [116]}, "centre's_charge_e": {"intrinsic": 1.05, "Bader": 2.35}, "dipole_moment_D": 2.69, "highest_filled_level_eV": -8.12, "orbital_gap_eV": 7.28, "zero_point_energy_kJ_per_mol": 369.5, "entropy_at_298_K_J_per_mol_K": 485, "strongest_harmonic_infrared_bands_[cm⁻¹,km/mol]": [[616, 102], [760, 104], [868, 135], [952, 144], [1276, 78]], "atoms_Å": "Al 0.000 0.000 0.000; C -0.618 -3.130 -0.019; Si -0.437 -2.464 -1.770; C 1.281 -2.850 -2.398; C -1.735 -3.246 -2.869; C -0.657 -0.594 -1.698; H 0.169 -2.757 0.649; H -1.583 -2.864 0.420; H -0.537 -4.219 -0.002; H 1.467 -3.927 -2.395; H 1.414 -2.491 -3.422; H 2.042 -2.375 -1.776; H -1.667 -2.857 -3.887; H -1.610 -4.331 -2.914; H -2.741 -3.039 -2.498; H -1.717 -0.337 -1.776; H -0.123 -0.124 -2.528; Cl 2.052 0.077 0.415; Cl -1.288 0.511 1.567"}}, {"species": "AlCl2", "name": "aluminium dichloride", "formula": "AlCl2", "spin": "doublet", "⟨S²⟩_in_ωB97M-V": 0.751, "starts_relaxed": {"by the learned potential": 8, "by DFT, until clearly higher": 3}, "in_PBE0-D3(BJ)": {"bonds_to_the_centre": [{"ligand": "Cl", "count": 2, "distances_Å": {"Al–Cl": 2.101}, "bond_order": 1.0, "relaxed_force_constant_N_per_m": 241, "ligand's_intrinsic_charge_e": -0.36}], "angles_degrees": {"Cl–Al–Cl": [119]}, "centre's_charge_e": {"intrinsic": 0.72, "Bader": 1.63}, "centre's_intrinsic_spin_population": 0.83, "dipole_moment_D": 1.49, "highest_filled_level_eV": -6.72, "orbital_gap_eV": 3.38, "zero_point_energy_kJ_per_mol": 7.0, "entropy_at_298_K_J_per_mol_K": 290, "strongest_harmonic_infrared_bands_[cm⁻¹,km/mol]": [[144, 7], [456, 46], [571, 169]], "atoms_Å": "Al 0.000 0.000 0.000; Cl 0.997 0.455 -1.792; Cl 0.917 -1.303 1.369"}}, {"species": "CH2SiMe3", "name": "trimethylsilylmethyl radical", "formula": "C4H11Si", "smiles": "[CH2][Si](C)(C)C", "spin": "doublet", "⟨S²⟩_in_ωB97M-V": 0.753}], "run_times": ["search over shapes, conformers and spins, with the learned potential OrbMol-v2, 3 runs (3 to 19 atoms): 9 to 140 s each on 4 vCPUs (AMD EPYC, Intel Xeon).", "PBE0-D3(BJ) relaxations and vibrations, in the DFT code (19 atoms): 180 s on 8 vCPUs (AMD EPYC).", "single points in four functionals, with PBE0's charges and bond orders, in the DFT code (19 atoms): 171 s on 8 vCPUs (AMD EPYC).", "PBE0-D3(BJ) relaxations and vibrations, in the DFT code, 2 runs (3 to 16 atoms): 31 to 125 s each on 4 vCPUs (AMD EPYC).", "single points in four functionals, with PBE0's charges and bond orders, in the DFT code, 2 runs (3 to 16 atoms): 10 to 114 s each on 4 vCPUs (AMD EPYC).", "CCSD(T) in a triple-zeta basis, and MP2 in a quadruple-zeta one, in the DFT code, 2 runs (16 to 19 atoms): 222 to 340 s each on 16 vCPUs (AMD EPYC).", "CCSD(T) in a triple-zeta basis, and MP2 in a quadruple-zeta one, in the DFT code (3 atoms): 8 s on 4 vCPUs (AMD EPYC).", "PBE0-D3(BJ) single points of the two unrelaxed fragments, in the DFT code (3 atoms): 9 s on 4 vCPUs (AMD EPYC)."]}